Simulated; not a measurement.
{"formula": "Ca2Ge2Bi", "space_group": "Cmmm", "property": "Bader charges", "method": {"name": "r²SCAN+rVV10, with Bader's analysis of the density", "program": "our DFT code", "known_error": "In our tests on over 100 crystals, our DFT code's and VASP's mean charges of an element differed by 0.01 e in the median, and by about 0.3 e at most, in perchlorates, where our DFT code's match a calculation with all the electrons."}, "notes": ["A Bader charge is not an oxidation state: in a salt it's usually smaller, and in an alloy it also counts how the atoms share the space.", "Our own script averages the atoms' charges, and gives any maximum of the density on a bond between two like atoms of a non-metal or metalloid to those atoms.", "Electrons between the atoms, as in an electride, count as an atom's unless the density has a maximum there.", "The values leave out spin–orbit coupling."], "values": {"mean_charges_e": {"Ca": 1.37, "Ge": -0.93, "Bi": -0.89}, "mean_basin_volumes_Å3": {"Ca": 15.1, "Ge": 27.7, "Bi": 42.6}}, "structure": {"cell": {"a": 3.994, "b": 14.809, "c": 4.331}, "sites": [["Ca", "4i", 0, 0.1329, 0], ["Ge", "4j", 0, 0.3003, 0.5], ["Bi", "2c", 0.5, 0, 0.5]], "relaxed_in": "r²SCAN+rVV10", "starting_structure": "a calculated one from the Alexandria database"}, "ground_state": {"method": "r²SCAN+rVV10", "program": "our DFT code", "energy_above_hull_meV_per_atom": 63, "magnetic_order": "none"}, "run_times": {"this_property": ["Our DFT code, r²SCAN+rVV10 single point with Bader charges (5 atoms, 720 k-points): 19 s on 4 vCPUs (AMD EPYC)."]}}